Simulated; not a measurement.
{"formula": "TaRhGa", "space_group": "P-6m2", "property": "electric field gradients and quadrupole couplings", "method": {"name": "r²SCAN", "program": "dft", "known_error": "In our tests on 74 crystals, 83 quadrupole couplings of various elements lay typically 10% from the measured ones, and within 25% four times in five, though small ones can be far off."}, "notes": ["The gradients are for atoms at rest. Vzz is the tensor's principal value of largest size. A coupling is the size of eQVzz/h, for the isotope's tabulated quadrupole moment Q (Stone, IAEA, INDC(NDS)-0833, 2021).", "Spin–orbit coupling is left out, which can move the gradients at and beside Ta. In our tests it moved some heavy elements' by next to nothing, and Bi's in Bi₂Se₃ by over half."], "caution": "Some of these results are doubtful; see the notes after them.", "values": {"sites": {"Ta": {"Vzz_1e21_V_per_m2": -20.0, "asymmetry": 0.0, "isotope": "181Ta", "quadrupole_coupling_size_MHz": 1536, "highest_NQR_line_MHz": 329}, "Rh": {"Vzz_1e21_V_per_m2": 3.98, "asymmetry": 0.0}, "Ga": {"Vzz_1e21_V_per_m2": 12.2, "asymmetry": 0.0, "Vzz_axis": "along c", "isotope": "69Ga", "quadrupole_coupling_size_MHz": 50.5, "highest_NQR_line_MHz": 25.3}}}, "structure": {"cell": {"a": 4.315, "c": 2.823}, "sites": [["Ta", "1a", 0, 0, 0], ["Rh", "1d", "1/3", "2/3", 0.5], ["Ga", "1f", "2/3", "1/3", 0.5]], "relaxed_in": "r²SCAN", "starting_structure": "a calculated one from the Alexandria database"}, "ground_state": {"method": "r²SCAN", "program": "dft", "energy_above_hull_meV_per_atom": 60, "magnetic_order": "none"}, "notes_on_the_results": {"notes": ["By Löwdin's projections, Ga's p orbital along the axis of Vzz holds 0.70 electrons, and the two across it 0.91 each on average. These counts move charge from anions to cations, so they compare only between sites with like neighbours, and to about 0.03 electron. In our tests such counts followed large changes of a gradient, but not always those of about 10%.", "At Ta and Rh, a coarser mesh of k-points may change the gradient by up to a quarter, or by 0.04 × 10²¹ V/m² where it is small.", "The remaining notes are on the crystal's structure and ground state.", "Another structure of this formula, one from OQMD in space group P-62m, lies 32 meV per atom below the crystal."]}, "run_times": {"this_property": ["r²SCAN single point with electric field gradients (3 atoms, 26,364 k-points): 10 s on 16 vCPUs (AMD EPYC).", "r²SCAN single point with electric field gradients (3 atoms, 10,469 k-points): 21 s on 4 vCPUs (Intel Xeon).", "r²SCAN single point (3 atoms, 5,888 k-points): 22 s on 4 vCPUs (Intel Xeon).", "Together these used 5.5 vCPU-minutes."]}}